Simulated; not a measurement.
{"formula": "Bi2Ti4O11", "space_group": "C2/m", "property": "Raman spectrum", "method": {"name": "harmonic modes at Γ, from force constants, Born charges and Raman tensors by perturbation theory in r²SCAN, with Placzek's formula for a powder's areas at 532 nm and 300 K, off resonance", "program": "The DFT code, with our own scripts for the modes, their symmetries and their areas", "known_error": "In our tests on 40 insulators, half of 110 measured Raman lines were met within 1.4%, and nine in ten within 7%; none of those crystals had an imaginary mode at Γ."}, "notes": ["Strongest means of largest area. Widths aren't calculated, and a narrow line may stand taller.", "A mode whose frequency is imaginary or zero has no Raman strength.", "A negative frequency is an imaginary one.", "The vibrations are calculated without spin–orbit coupling, which can shift them with such heavy atoms."], "caution": "Some of these results are doubtful; see the notes after them.", "values": {"lines_allowed_by_symmetry": 24, "strongest_line_cm-1": null, "strongest_line_percent_of_area": null, "strongest_line_efficiency_1e-9_per_cm_per_sr": null, "total_efficiency_1e-9_per_cm_per_sr": null, "lines": [{"frequency_cm-1": -26, "symmetry": "Bg", "area_percent_of_strongest": null, "kinetic_energy_and_motion": "Bi 98%"}, {"frequency_cm-1": 54, "symmetry": "Ag", "area_percent_of_strongest": null, "kinetic_energy_and_motion": "Bi 94%"}, {"frequency_cm-1": 126, "symmetry": "Bg", "area_percent_of_strongest": null, "kinetic_energy_and_motion": "Ti 93%"}, {"frequency_cm-1": 127, "symmetry": "Ag", "area_percent_of_strongest": null, "kinetic_energy_and_motion": "Ti 67%, Bi 18%"}, {"frequency_cm-1": 158, "symmetry": "Ag", "area_percent_of_strongest": null, "kinetic_energy_and_motion": "Bi 80%"}, {"frequency_cm-1": 174, "symmetry": "Ag", "area_percent_of_strongest": null, "kinetic_energy_and_motion": "O 85%"}, {"frequency_cm-1": 189, "symmetry": "Bg", "area_percent_of_strongest": null, "kinetic_energy_and_motion": "Ti 87%"}, {"frequency_cm-1": 220, "symmetry": "Bg", "area_percent_of_strongest": null, "kinetic_energy_and_motion": "O 92%"}, {"frequency_cm-1": 229, "symmetry": "Ag", "area_percent_of_strongest": null, "kinetic_energy_and_motion": "O 83%, Ti 17%"}, {"frequency_cm-1": 269, "symmetry": "Ag", "area_percent_of_strongest": null, "kinetic_energy_and_motion": "O 66%, Ti 32%"}, {"frequency_cm-1": 272, "symmetry": "Bg", "area_percent_of_strongest": null, "kinetic_energy_and_motion": "O 97%"}, {"frequency_cm-1": 296, "symmetry": "Ag", "area_percent_of_strongest": null, "kinetic_energy_and_motion": "O 75%, Ti 25%"}, {"frequency_cm-1": 355, "symmetry": "Ag", "area_percent_of_strongest": null, "kinetic_energy_and_motion": "O 56%, Ti 43%"}, {"frequency_cm-1": 383, "symmetry": "Bg", "area_percent_of_strongest": null, "kinetic_energy_and_motion": "O 96%"}, {"frequency_cm-1": 400, "symmetry": "Ag", "area_percent_of_strongest": null, "kinetic_energy_and_motion": "O 53%, Ti 46%; stretches Ti–O"}, {"frequency_cm-1": 409, "symmetry": "Ag", "area_percent_of_strongest": null, "kinetic_energy_and_motion": "O 65%, Ti 34%; stretches Ti–O"}, {"frequency_cm-1": 441, "symmetry": "Bg", "area_percent_of_strongest": null, "kinetic_energy_and_motion": "O 94%; stretches Ti–O"}, {"frequency_cm-1": 455, "symmetry": "Ag", "area_percent_of_strongest": null, "kinetic_energy_and_motion": "O 76%, Ti 24%; stretches Ti–O"}, {"frequency_cm-1": 499, "symmetry": "Ag", "area_percent_of_strongest": null, "kinetic_energy_and_motion": "O 77%, Ti 22%"}, {"frequency_cm-1": 511, "symmetry": "Ag", "area_percent_of_strongest": null, "kinetic_energy_and_motion": "O 66%, Ti 32%"}, {"frequency_cm-1": 519, "symmetry": "Ag", "area_percent_of_strongest": null, "kinetic_energy_and_motion": "O 88%"}, {"frequency_cm-1": 580, "symmetry": "Ag", "area_percent_of_strongest": null, "kinetic_energy_and_motion": "O 94%; stretches Ti–O"}, {"frequency_cm-1": 609, "symmetry": "Bg", "area_percent_of_strongest": null, "kinetic_energy_and_motion": "O 99%; stretches Ti–O"}, {"frequency_cm-1": 791, "symmetry": "Ag", "area_percent_of_strongest": null, "kinetic_energy_and_motion": "O 91%; stretches Ti–O"}], "optical_modes_by_where_symmetry_allows_them": {"Raman": "16Ag + 8Bg", "infrared": "8Au + 16Bu"}, "mean_electronic_permittivity": 6.17}, "structure": {"cell": {"a": 14.724, "b": 3.777, "c": 10.165, "beta": 132.8}, "sites": [["Bi", "4i", 0.3897, 0, 0.1401], ["Ti", "4i", 0.1191, 0, 0.5331], ["Ti", "4i", 0.1618, 0, 0.2184], ["O", "2a", 0, 0, 0], ["O", "4i", 0.0633, 0, 0.6684], ["O", "4i", 0.1254, 0, 0.3551], ["O", "4i", 0.2094, 0, 0.0501], ["O", "4i", 0.2995, 0, 0.7601], ["O", "4i", 0.3547, 0, 0.4291]], "relaxed_in": "r²SCAN", "starting_structure": "a calculated one from the Materials Project"}, "ground_state": {"method": "r²SCAN", "program": "dft", "energy_above_hull_meV_per_atom": 0, "magnetic_order": "none"}, "notes_on_the_results": {"notes": ["By the unsettled areas, the line of largest area above 50 cm⁻¹, at 189 cm⁻¹ and of symmetry Bg, has an efficiency of 693 × 10⁻⁹ per cm and steradian, and 16% of the area of all the lines above 50 cm⁻¹. Together, they have 4394 in the same unit.", "No strongest line or area counts as a value, since the structure is unstable as calculated.", "With a least direct gap of only 2.93 eV in r²SCAN, the Raman strengths are rough, and in our test a gap of 1.2 eV gave ZnO the wrong strongest line. They grow fast as a gap narrows, so any error in the gap shows in them, and a laser of 2.33 eV that is near the real gap, or above it, gives other strengths, by resonance.", "An imaginary frequency means that in r²SCAN the crystal would distort along that vibration. Moving the atoms along the vibration at 51i cm⁻¹ would lower the space group to C2.", "An imaginary mode, Au at 51i cm⁻¹, isn't Raman-active, and so isn't among the lines.", "Its harmonic spectrum, by frozen waves, has a mode of 51i cm⁻¹ at Γ, so the crystal may distort at 0 K, and all of this is for the undistorted structure.", "The remaining notes are on the crystal's structure and ground state.", "Without spin–orbit coupling, a wide gap in r²SCAN of an oxide of Bi is typically within about 10% of the measured edge of absorption."]}, "run_times": {"this_property": ["r²SCAN DFPT Γ-point phonons, permittivity and Born charges with their ground state (17 atoms, 81 k-points, 81-point k-mesh for the density and further k-points of its own for the field's response): 51 s on 16 vCPUs (AMD EPYC).", "r²SCAN DFPT Raman tensors and χ⁽²⁾ with their ground state (17 atoms, 108 k-points, 108-point k-mesh for the density and further k-points of its own for the field's response): 46 s on 16 vCPUs (AMD EPYC).", "Together these used 26 vCPU-minutes."]}}